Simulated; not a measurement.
{"material": "Cu(001) on MoSi₂(110) (molybdenum disilicide structure)", "family": "metal films on silicides and a germanide", "design": {"metal": "Cu(001)", "substrate": "MoSi2(110)"}, "interface": "Cu(001) on MoSi₂(110) (molybdenum disilicide structure)", "metal_structure": "fcc", "model": "A clean film on a clean face, at 0 K. It is strained to a common cell with at least six of its atoms to a layer, and never to a smaller one or a multiple of that, even where the two lattices match, so it usually meets the face at many different sites. The work of adhesion is the work to part them, or twice the metal's surface energy if that is less. The contact angle follows from it by the Young–Dupré equation.", "method": "r²SCAN+rVV10 with PAW at 450 eV, in the DFT code. The learned potential PET-MAD searched for the face's reconstruction and the film's placing, and DFT relaxed the lowest that it found, with the ceramic's lower half held and the film's outer layers rigid. There is no dipole correction. Each material's crystal and surface energy, and an insulator's band edges, were calculated once beforehand, and aren't among this design's timed runs.", "check_against_measurements": {"summary": "No measurement of wetting was found for these crystals, so the values are unchecked. On insulating oxides and halides, the same method's changes were 0.73 J/m² off, against 0.84 for predicting none.", "properties": {}}, "work_of_adhesion_J_per_m2": 3.24, "work_to_part_J_per_m2": 3.24, "work_to_part_before_sides_relax_J_per_m2": 3.45, "work_to_part_by_PET_MAD_J_per_m2": 2.86, "given_back_as_sides_relax_J_per_m2": {"film": 0.16, "ceramic": 0.05}, "contact_angle_degrees": 53, "metal_surface_energy_J_per_m2": 2.02, "ceramic_surface_energy_mean_of_both_faces_J_per_m2": 2.56, "first_layer_above_highest_ceramic_atom_angstrom": 2.0, "first_layer_to_nearest_ceramic_atom": {"Cu–Mo": {"least_angstrom": 2.51, "mean_angstrom": 2.75, "film_atoms": 17, "film_atoms_near_the_least": 10, "near_means_within_angstrom": 0.35}, "Cu–Si": {"least_angstrom": 2.3, "mean_angstrom": 2.49, "film_atoms": 17, "film_atoms_near_the_least": 15, "near_means_within_angstrom": 0.35}}, "in_the_top_angstrom_of_a_cell_of_the_bare_face": "2 Si and 1 Mo", "area_angstrom2": 105.9, "film_principal_strains": [0.021, -0.0373], "angle_as_laid_between_film_shortest_in_plane_bond_and_face_shortest_repeat_degrees": 10.9, "k_mesh": [3, 2, 1], "crystals": ["MoSi₂ is indexed in I4/mmm, with a = 3.197 Å, c = 7.811 Å, as DFT relaxed it. It started from the Crystallography Open Database's entry 1010282, which PET-MAD relaxed first."], "structure_relaxed_by_PET_MAD": {"cell_angstrom": [[-0.016, 7.826, 0.0], [-13.538, 0.0, 0.0], [0.0, 0.0, 25.394]], "elements": ["Mo", "Mo", "Mo", "Mo", "Mo", "Mo", "Si", "Si", "Si", "Si", "Si", "Si", "Si", "Si", "Si", "Si", "Si", "Si", "Mo", "Mo", "Mo", "Mo", "Mo", "Mo", "Si", "Si", "Si", "Si", "Si", "Si", "Si", "Si", "Si", "Si", "Si", "Si", "Mo", "Mo", "Mo", "Mo", "Mo", "Mo", "Si", "Si", "Si", "Si", "Si", "Si", "Si", "Si", "Si", "Si", "Si", "Si", "Mo", "Mo", "Mo", "Mo", "Mo", "Mo", "Si", "Si", "Si", "Si", "Si", "Si", "Si", "Si", "Si", "Si", "Si", "Si", "Cu", "Cu", "Cu", "Cu", "Cu", "Cu", "Cu", "Cu", "Cu", "Cu", "Cu", "Cu", "Cu", "Cu", "Cu", "Cu", "Cu", "Cu", "Cu", "Cu", "Cu", "Cu", "Cu", "Cu", "Cu", "Cu", "Cu", "Cu", "Cu", "Cu", "Cu", "Cu", "Cu", "Cu", "Cu", "Cu", "Cu", "Cu", "Cu", "Cu", "Cu", "Cu", "Cu", "Cu", "Cu", "Cu", "Cu", "Cu", "Cu", "Cu", "Cu", "Cu", "Cu", "Cu", "Cu", "Cu", "Cu", "Cu", "Cu", "Cu", "Cu", "Cu", "Cu", "Cu", "Cu", "Cu", "Cu", "Cu"], "positions_angstrom": [[-7.908, 5.869, 5.577], [-5.643, 1.956, 5.577], [-3.395, 5.869, 5.577], [-1.13, 1.956, 5.577], [-12.42, 5.869, 5.577], [-10.156, 1.956, 5.577], [-5.64, 7.182, 5.5], [-3.375, 3.269, 5.5], [-1.127, 7.182, 5.5], [-12.4, 3.269, 5.5], [-10.152, 7.182, 5.5], [-7.888, 3.269, 5.5], [-10.178, 4.557, 5.5], [-7.913, 0.644, 5.5], [-5.665, 4.557, 5.5], [-3.401, 0.644, 5.5], [-1.153, 4.557, 5.5], [-12.426, 0.644, 5.5], [-11.29, 3.913, 7.746], [-9.025, 0.0, 7.746], [-6.777, 3.913, 7.746], [-4.513, 0.0, 7.746], [-2.264, 3.913, 7.746], [0.0, 0.0, 7.746], [-9.023, 5.224, 7.746], [-6.759, 1.312, 7.746], [-4.511, 5.224, 7.746], [-2.246, 1.312, 7.746], [-13.536, 5.224, 7.746], [-11.271, 1.312, 7.746], [-6.796, 6.514, 7.746], [-4.531, 2.601, 7.746], [-2.283, 6.514, 7.746], [-0.018, 2.601, 7.746], [-11.308, 6.514, 7.746], [-9.044, 2.601, 7.746], [-7.912, 5.871, 9.995], [-5.651, 1.968, 9.994], [-3.399, 5.888, 10.021], [-1.134, 1.955, 10.033], [-12.424, 5.851, 10.021], [-10.155, 1.944, 9.995], [-5.638, 7.2, 10.0], [-3.375, 3.276, 10.003], [-1.13, 7.182, 10.033], [-12.414, 3.255, 10.018], [-10.158, 7.168, 10.001], [-7.886, 3.278, 9.986], [-10.181, 4.542, 10.0], [-7.914, 0.64, 9.992], [-5.659, 4.576, 10.001], [-3.388, 0.659, 10.025], [-1.154, 4.557, 10.034], [-12.431, 0.637, 10.006], [-11.27, 3.845, 12.205], [-9.043, 7.784, 12.192], [-6.779, 3.963, 12.184], [-4.555, 7.888, 12.21], [-2.312, 3.918, 12.215], [-13.51, 7.811, 12.216], [-9.028, 5.167, 12.243], [-6.806, 1.336, 12.214], [-4.545, 5.314, 12.248], [-2.226, 1.29, 12.368], [-13.547, 5.208, 12.317], [-11.233, 1.253, 12.223], [-6.794, 6.578, 12.245], [-4.566, 2.657, 12.22], [-2.272, 6.525, 12.322], [-0.036, 2.621, 12.35], [-11.27, 6.422, 12.243], [-8.992, 2.594, 12.202], [-8.556, 8.274, 14.619], [-7.906, 5.83, 14.289], [-7.268, 3.355, 14.588], [-6.057, 9.032, 14.424], [-11.042, 7.53, 14.315], [-10.339, 5.113, 14.388], [-9.822, 10.396, 14.387], [-14.488, 8.572, 14.52], [-13.468, 6.381, 14.483], [-12.669, 4.152, 14.458], [-12.272, 9.636, 14.274], [-16.7, 7.516, 14.462], [-15.847, 5.302, 14.487], [-14.882, 3.072, 14.5], [-5.481, 6.545, 14.374], [-18.304, 4.156, 14.304], [-17.146, 9.855, 14.286], [-7.912, 9.74, 16.373], [-7.016, 7.411, 16.267], [-6.353, 5.067, 16.21], [-5.467, 2.79, 16.28], [-10.342, 8.867, 16.295], [-9.47, 6.576, 16.226], [-8.799, 4.231, 16.251], [-13.495, 10.216, 16.349], [-12.691, 7.95, 16.236], [-11.851, 5.679, 16.286], [-11.157, 3.335, 16.26], [-15.886, 9.269, 16.35], [-15.113, 6.953, 16.311], [-14.24, 4.704, 16.307], [-18.199, 8.317, 16.273], [-17.508, 5.976, 16.279], [-16.656, 3.715, 16.227], [-8.708, 8.13, 18.114], [-7.907, 5.829, 18.114], [-7.106, 3.527, 18.114], [-6.321, 9.051, 18.114], [-11.095, 7.21, 18.114], [-10.294, 4.908, 18.114], [-9.509, 10.432, 18.114], [-14.284, 8.591, 18.114], [-13.482, 6.289, 18.114], [-12.681, 3.988, 18.114], [-11.896, 9.511, 18.114], [-16.671, 7.67, 18.114], [-15.869, 5.368, 18.114], [-15.068, 3.067, 18.114], [-5.52, 6.749, 18.114], [-18.256, 4.448, 18.114], [-17.472, 9.972, 18.114], [-7.915, 9.742, 19.894], [-7.114, 7.44, 19.894], [-6.313, 5.138, 19.894], [-5.512, 2.837, 19.894], [-10.302, 8.821, 19.894], [-9.501, 6.519, 19.894], [-8.7, 4.218, 19.894], [-13.491, 10.202, 19.894], [-12.689, 7.9, 19.894], [-11.888, 5.599, 19.894], [-11.087, 3.297, 19.894], [-15.878, 9.281, 19.894], [-15.076, 6.98, 19.894], [-14.275, 4.678, 19.894], [-18.265, 8.361, 19.894], [-17.464, 6.059, 19.894], [-16.662, 3.757, 19.894]]}, "structure_relaxed_by_DFT": {"cell_angstrom": [[-0.016, 7.826, 0.0], [-13.538, 0.0, 0.0], [0.0, 0.0, 25.394]], "elements": ["Mo", "Mo", "Mo", "Mo", "Mo", "Mo", "Si", "Si", "Si", "Si", "Si", "Si", "Si", "Si", "Si", "Si", "Si", "Si", "Mo", "Mo", "Mo", "Mo", "Mo", "Mo", "Si", "Si", "Si", "Si", "Si", "Si", "Si", "Si", "Si", "Si", "Si", "Si", "Mo", "Mo", "Mo", "Mo", "Mo", "Mo", "Si", "Si", "Si", "Si", "Si", "Si", "Si", "Si", "Si", "Si", "Si", "Si", "Mo", "Mo", "Mo", "Mo", "Mo", "Mo", "Si", "Si", "Si", "Si", "Si", "Si", "Si", "Si", "Si", "Si", "Si", "Si", "Cu", "Cu", "Cu", "Cu", "Cu", "Cu", "Cu", "Cu", "Cu", "Cu", "Cu", "Cu", "Cu", "Cu", "Cu", "Cu", "Cu", "Cu", "Cu", "Cu", "Cu", "Cu", "Cu", "Cu", "Cu", "Cu", "Cu", "Cu", "Cu", "Cu", "Cu", "Cu", "Cu", "Cu", "Cu", "Cu", "Cu", "Cu", "Cu", "Cu", "Cu", "Cu", "Cu", "Cu", "Cu", "Cu", "Cu", "Cu", "Cu", "Cu", "Cu", "Cu", "Cu", "Cu", "Cu", "Cu", "Cu", "Cu", "Cu", "Cu", "Cu", "Cu", "Cu", "Cu", "Cu", "Cu", "Cu", "Cu"], "positions_angstrom": [[-7.908, 5.869, 5.577], [-5.643, 1.956, 5.577], [-3.395, 5.869, 5.577], [-1.13, 1.956, 5.577], [-12.42, 5.869, 5.577], [-10.156, 1.956, 5.577], [-5.64, 7.182, 5.5], [-3.375, 3.269, 5.5], [-1.127, 7.182, 5.5], [-12.4, 3.269, 5.5], [-10.152, 7.182, 5.5], [-7.888, 3.269, 5.5], [-10.178, 4.557, 5.5], [-7.913, 0.644, 5.5], [-5.665, 4.557, 5.5], [-3.401, 0.644, 5.5], [-1.153, 4.557, 5.5], [-12.426, 0.644, 5.5], [-11.29, 3.913, 7.746], [-9.025, 0.0, 7.746], [-6.777, 3.913, 7.746], [-4.513, 0.0, 7.746], [-2.264, 3.913, 7.746], [0.0, 0.0, 7.746], [-9.023, 5.224, 7.746], [-6.759, 1.312, 7.746], [-4.511, 5.224, 7.746], [-2.246, 1.312, 7.746], [-13.536, 5.224, 7.746], [-11.271, 1.312, 7.746], [-6.796, 6.514, 7.746], [-4.531, 2.601, 7.746], [-2.283, 6.514, 7.746], [-0.018, 2.601, 7.746], [-11.308, 6.514, 7.746], [-9.044, 2.601, 7.746], [-7.91, 5.871, 9.972], [-5.651, 1.973, 9.986], [-3.396, 5.887, 10.002], [-1.132, 1.955, 10.018], [-12.422, 5.849, 10.001], [-10.15, 1.941, 9.985], [-5.646, 7.198, 10.005], [-3.386, 3.272, 10.018], [-1.129, 7.18, 10.031], [-12.416, 3.248, 10.029], [-10.167, 7.159, 10.007], [-7.888, 3.278, 9.991], [-10.173, 4.54, 10.003], [-7.913, 0.638, 9.995], [-5.651, 4.581, 10.007], [-3.386, 0.662, 10.033], [-1.153, 4.555, 10.03], [-12.416, 0.637, 10.018], [-11.267, 3.837, 12.197], [-9.048, 7.766, 12.185], [-6.77, 3.985, 12.182], [-4.553, 7.897, 12.201], [-2.316, 3.921, 12.216], [-13.5, 7.806, 12.214], [-9.024, 5.161, 12.245], [-6.817, 1.333, 12.222], [-4.536, 5.329, 12.252], [-2.216, 1.283, 12.383], [-13.55, 5.208, 12.308], [-11.22, 1.256, 12.234], [-6.8, 6.586, 12.251], [-4.579, 2.653, 12.233], [-2.266, 6.52, 12.316], [-0.049, 2.621, 12.373], [-11.28, 6.404, 12.25], [-8.982, 2.6, 12.21], [-8.541, 8.292, 14.585], [-7.91, 5.83, 14.274], [-7.286, 3.335, 14.553], [-6.016, 9.059, 14.378], [-11.044, 7.576, 14.268], [-10.351, 5.134, 14.352], [-9.872, 10.358, 14.339], [-14.484, 8.578, 14.489], [-13.443, 6.399, 14.454], [-12.7, 4.162, 14.413], [-12.291, 9.656, 14.245], [-16.681, 7.509, 14.422], [-15.868, 5.292, 14.461], [-14.897, 3.071, 14.481], [-5.476, 6.525, 14.338], [-18.296, 4.125, 14.264], [-17.135, 9.84, 14.258], [-7.913, 9.741, 16.335], [-7.005, 7.416, 16.207], [-6.354, 5.059, 16.156], [-5.474, 2.787, 16.242], [-10.338, 8.872, 16.258], [-9.47, 6.585, 16.171], [-8.814, 4.225, 16.19], [-13.498, 10.224, 16.307], [-12.68, 7.966, 16.185], [-11.85, 5.684, 16.246], [-11.171, 3.343, 16.195], [-15.886, 9.264, 16.308], [-15.109, 6.955, 16.26], [-14.243, 4.707, 16.258], [-18.19, 8.311, 16.211], [-17.51, 5.973, 16.241], [-16.67, 3.703, 16.18], [-8.709, 8.131, 18.052], [-7.908, 5.829, 18.052], [-7.107, 3.527, 18.052], [-6.322, 9.051, 18.052], [-11.096, 7.21, 18.052], [-10.295, 4.908, 18.052], [-9.51, 10.432, 18.052], [-14.285, 8.591, 18.052], [-13.484, 6.289, 18.052], [-12.682, 3.988, 18.052], [-11.898, 9.512, 18.052], [-16.672, 7.67, 18.052], [-15.87, 5.369, 18.052], [-15.069, 3.067, 18.052], [-5.521, 6.75, 18.052], [-18.258, 4.448, 18.052], [-17.473, 9.972, 18.052], [-7.916, 9.742, 19.832], [-7.115, 7.44, 19.832], [-6.314, 5.138, 19.832], [-5.513, 2.837, 19.832], [-10.303, 8.821, 19.832], [-9.502, 6.52, 19.832], [-8.701, 4.218, 19.832], [-13.492, 10.202, 19.832], [-12.69, 7.9, 19.832], [-11.889, 5.599, 19.832], [-11.088, 3.297, 19.832], [-15.879, 9.282, 19.832], [-15.078, 6.98, 19.832], [-14.276, 4.678, 19.832], [-18.266, 8.361, 19.832], [-17.465, 6.059, 19.832], [-16.664, 3.758, 19.832]]}, "run_times": ["search of a film's placings with PET-MAD (140 atoms): 119 s on 16 vCPUs (AMD EPYC).", "r²SCAN+rVV10 relaxation of a slab, 5 runs (68 to 140 atoms): 46 to 411 s each on 16 vCPUs (AMD EPYC, Intel Xeon)."]}